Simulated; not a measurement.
{"film": "amorphous In–Zn oxide (In:Zn = 1:2)", "defect": "one added H", "series": "Added H atoms in amorphous In–Zn oxide (In:Zn = 1:2), from site to site", "method": "Plane-wave PAW DFT in our DFT code, at the one k-point (¼, ¼, ¼) and at the film's own fixed lattice. r²SCAN found the structures, with the middle of a smooth cutoff at 330 eV in the searches and then at 540 eV. HSE06, DD-PBE0 and HISS are single points at those structures, at 510 eV. DD-PBE0 has 1/ε∞ = 0.249 of exact exchange, by the film's calculated ε∞, and HISS is a double range-separated hybrid. An even number of electrons was relaxed without spin, and then tested for a lower magnetic state in r²SCAN, but in the hybrids only at saddles with a narrow gap. \"HSE06, relaxed\" is no single point, but has each structure converged again in HSE06. At each charge DFT relaxed starting structures about the site, and for a full shell that stayed there a learned potential proposed more. The lowest form at the site was taken, which needn't be the lowest in the cell. Where hops were searched, it then settled, step by step, into any lower minimum that it reaches with its electrons kept, either over less than 0.2 eV or, if that minimum is no hop away, by a way no higher than its lowest hop. Values are for the settled form unless they say otherwise. H was searched throughout one sphere, of radius 3.5 Å about an O, so its forms lie at different places. At +1 it's a hydroxyl. At −1 it was searched as H⁻ on metal, and separately as a hydroxyl beside two electrons that metals trap within 4.2 Å of the H, and a level takes the lower of those in each method unless it says otherwise. That second search mostly began by drawing two metals together as the O between them made way. It had no learned potential, hops or settling, so how fast its form arises is unknown, and charge 0 wasn't started from it. A formation energy has the Fermi level at the conduction edge, counts O from ½O₂ and H from ½H₂ at rest, and has Kumagai and Oba's correction for a charge's images. A level (q/q′) is the Fermi level at which those charges tie. Levels are counted from the same method's conduction edge in the perfect cell, with its atoms at rest, so a negative one is in the gap and a positive one in the band. That edge is at Γ, from a 2×2×2 mesh. Electrons that spread over more than a quarter of the atoms are the band's, and give no value. Atoms' shares and charges, lengths and harmonic wavenumbers are r²SCAN's. A free energy adds the ideal gas and three modes for each atom that comes or goes, and no other change in the film's vibrations or edges. To see whether the glass itself had relaxed, each full shell's form was undone, with any missing O put back in the best of up to 25 holes. A form one hop away wasn't, and may include such a gain. It's the end of one of the lowest few hops, and others may end lower. In, Ga and Zn count as bonded to O within 2.65, 2.35 and 2.5 Å, and to H within 2.45, 2.2 and 2.25. A bond to O is broken or made if it passes that by 0.15 Å on both sides. Coordinates are in Å from the O, the vacant site, the H or the middle of two H.", "film's_making": "The film is modelled by 7 cubic, periodic and stoichiometric cells of 156 atoms, with no surface and no hydrogen of their own. A learned potential cooled each from a melt, at 10 K/ps from 1,900 to 700 K, at no pressure. 1 more of this film's cells was dropped for beginning to crystallise. r²SCAN relaxed the cells to zero pressure, though a cube keeps a shear stress of about 1 GPa, and aged them: it put a vacancy (neutral, and +2) or a proton at each O, or a hydride beside each metal atom, relaxed, undid that and relaxed again, and kept any form that was over 0.04 eV lower with no O–O or metal–metal bond. A wider search can still find lower ones. A sputtered or ALD film isn't made so, and its structure may differ.", "known_errors": "At 34 sites r²SCAN's search was repeated with twice the effort and another seed. Of their 60 forms, 49 kept their energy within 0.05 eV. Seven came out lower, by up to 0.4 eV (about 30% of r²SCAN's gap), and four higher, by up to 0.75. Forms in five compositions were relaxed again in cells eight times as large, in r²SCAN at the lower cutoff and with no new search. Some bare vacancies then gave their electrons to the band, and fell by 0.4 to 1.5 eV (30% of r²SCAN's gap or more), so the small cell can hold forms that a film wouldn't. They were all three neutral ones whose filled level lay within 0.3 eV of the conduction edge, three of 13 from there to 0.7, and seven of nine at +1 within 0.6, but none of 13 deeper forms. With electrons kept at the defect, 39 levels moved by 0.05 eV (root mean square; 4% of that gap), and 81 formation energies by 0.06, but 20 others, in which more than five atoms move over 0.5 Å, by 0.18 (15%). At the same structures, 16 r²SCAN levels differed in VASP by 0.04 eV, and 40 formation energies by 0.07 (root mean squares; 3 and 5% of the gap). From each method's conduction edge, 29 levels lay on average 0.57 eV higher in r²SCAN than in the RPA with G₀W₀'s edge, and 0.40 higher in HSE06 (19 and 14% of G₀W₀'s gap). DD-PBE0's and HISS's differed from the RPA's by 2 and 5% of it (root mean squares), though their gaps are 17% wider. Those tests were made before the hydroxyl was searched at −1. With about twice the starts its energy stayed within 0.05 eV at 17 of 24 sites, fell at six, by up to 0.3 eV (about 25% of r²SCAN's gap), and rose at one, by 0.4. A site then also starts from the whole cell's other minima, which lowered about one in eight, by a median of 0.3 eV and up to 1.2. Others may be missed by as much. In cells eight times as large, 20 forms with two electrons trapped beside one H were relaxed again too. Five of the nine whose filled level lay over r²SCAN's conduction edge or within 0.3 eV of it gave them to the band, but none of 11 deeper ones. With their electrons kept, their levels moved by 0.05 eV (root mean square; 3% of r²SCAN's gap). With the hydroxyl, 13 r²SCAN levels differed in VASP by 0.02 eV (2% of the gap), and 11 lay on average 0.57 eV over the RPA's, HSE06's 0.36 over, DD-PBE0's 0.04 under and HISS's 0.06 over (19, 12, 1 and 2% of G₀W₀'s gap). The correction for images puts its whole charge at the H, which by a model of two point charges lowers its level by about 0.02 eV.", "lab_check": "We found no measured thermodynamic level or formation energy of this defect in an amorphous film, so those and their trends with composition are unchecked. r²SCAN and HSE06 make H a shallow donor in crystalline ZnO, In₂O₃ and β-Ga₂O₃, as H or muonium is observed to be, while DD-PBE0 and HISS put its (+1/−1) level 0.3 eV under β-Ga₂O₃'s conduction edge. In dense amorphous InGaZnO₄ each method makes the lowest H⁺ stabler than the lowest H⁻ up to the conduction edge, in all eight cells, and in HSE06 no neutral atom was stable at any of 58 sites, as measured carriers and muons imply. A hydroxyl beside two trapped electrons, which was searched after that check, is stabler than the cell's lowest H⁺ at the edge in one of them in DD-PBE0 and HISS, and in none in r²SCAN or HSE06. With no bar set, H⁻'s filled level there (at the 50 or so sites where it stood out from the valence band) was on average 27% shallower in HSE06 than a measured state that grows with H but may be OH's, and 3 to 6% deeper in HISS and DD-PBE0. Five of hydrogen's harmonic wavenumbers in crystalline ZnO and In₂O₃ were 5.3% from measured ones in r²SCAN (root mean square, with the stretches' anharmonicity taken out), which just misses our bar of 5%. HSE06's gap of amorphous InGaZnO₄ is 21% under measured ones, and DD-PBE0's and HISS's are 8 to 9% over.", "cell": {"atoms": "In24 Zn48 O84", "side_Å": 12.61, "film's_density_g/cm³": 6.17}, "site": "cell 6, site 135, an O that was chosen at random, apart from its cell's others", "cell's_gap_eV": {"r²SCAN": 1.11, "HSE06": 2.24, "DD-PBE0": 2.92, "HISS": 3.13, "HSE06, relaxed": 2.27}, "calculated_static_permittivity_in_the_correction": 14.1, "charges": [{"charge": "+1", "starting_structures": "46, of which 4 went to another place or bonding", "hydrogen_is": "a hydroxyl", "hydrogen": [{"nearest_O_Å": 1.06, "next_O_Å": 1.42, "between_those_O_Å": 2.47, "nearest_O's_metals": "Zn at 1.89 Å (4 O), Zn at 1.94 Å (4 O), Zn at 2.05 Å (4 O)", "Bader_charge_e": 0.63}], "from_the_chosen_site_Å": 1.38, "film's_change": {"furthest_move": "O by 0.78 Å", "move_over_0.5_Å": "1 O", "bonds_broken": "1 Zn–O"}, "atoms_within_3.5_Å_xyz": "H 0.00 0.00 0.00; O -0.40 0.58 -0.79; O 0.52 -0.83 1.02; Zn 0.42 2.30 -0.41; Zn -2.21 0.80 -0.33; Zn 0.14 -0.60 -2.38; Zn -0.96 -0.83 2.24; In 0.97 -2.44 -0.27; O 1.96 -0.98 -1.62; Zn 2.08 -0.22 1.99; O -2.56 -0.25 1.32; O -0.70 -2.26 -1.72; O 2.33 2.24 -0.53; Zn 3.05 0.55 -1.16", "H's_wavenumbers_cm⁻¹": [1992, 1351, 1266], "formation_energy_eV": {"r²SCAN": -0.88, "HSE06": -0.71, "DD-PBE0": -0.41, "HISS": -0.39, "HSE06, relaxed": -0.68}, "of_which_the_images'_correction_in_r²SCAN_eV": 0.11, "to_add_for_a_free_energy_eV": {"for its H, against 0.05 bar of H₂": {"100 °C": 0.4, "250 °C": 0.53}}}, {"charge": "0", "searched_without": "any start from the hydroxyl beside trapped electrons, which with one electron may be a form too, and the lowest", "starting_structures": "2, of which 2 gave electrons to the conduction band", "no_form": "r²SCAN found none here, and the hybrids weren't tried."}, {"charge": "−1", "searched_as": "H⁻ on metal", "starting_structures": "45, of which 6 went to another place or bonding and 1 gave electrons to the conduction band", "hydrogen_is": "H on metal", "hydrogen": [{"nearest_O_Å": 2.561, "its_metals": "Zn at 1.64 Å (3 O), In at 2.18 Å (5 O)", "Bader_charge_e": -0.45}], "from_the_chosen_site_Å": 2.77, "film's_change": {"furthest_move": "Zn by 1.06 Å", "move_over_0.5_Å": "1 Zn", "bonds_broken": "1 Zn–O"}, "atoms_within_3.5_Å_xyz": "H 0.00 0.00 0.00; Zn -0.06 1.23 1.09; In 1.96 0.50 -0.82; Zn 0.67 -2.03 1.02; O -1.24 -1.54 1.62; O 0.41 0.72 -2.46; O 2.29 -1.18 0.44; O 1.62 2.07 0.48; O -2.75 0.17 -1.04; Zn -2.82 -1.05 0.55; O -1.45 2.60 0.79; O -0.31 0.83 2.98; In -1.64 0.34 -2.81; Zn -1.02 -2.94 -1.35; O -1.01 -1.71 -2.85", "H's_wavenumbers_cm⁻¹": [1404, 883, 667], "highest_filled_Kohn–Sham_level_with_over_8%_on_H,_where_near_or_over_the_valence_edge_eV": {"r²SCAN": -0.65, "HSE06": -1.56, "DD-PBE0": -2.24, "HISS": -2.32, "HSE06, relaxed": -1.6}, "formation_energy_eV": {"r²SCAN": 1.37, "HSE06": 1.22, "DD-PBE0": 0.91, "HISS": 0.85, "HSE06, relaxed": 1.19}, "of_which_the_images'_correction_in_r²SCAN_eV": 0.11, "a_lower_form_one_hop_away": {"hop": "H moves among the metals", "barrier_in_r²SCAN_eV": 0.78, "formation_energy_eV": {"r²SCAN": 1.21, "HSE06": 1.03, "DD-PBE0": 0.72, "HISS": 0.66, "HSE06, relaxed": 0.99}}, "to_add_for_a_free_energy_eV": {"for its H, against 0.05 bar of H₂": {"100 °C": 0.3, "250 °C": 0.42}}}, {"charge": "−1", "searched_as": "a hydroxyl beside two trapped electrons", "starting_structures": "97, of which 57 gave electrons to the conduction band, 12 went to another place or bonding and 1 trapped their charge elsewhere in the film", "hydrogen_is": "a hydroxyl", "hydrogen": [{"nearest_O_Å": 0.976, "next_O_Å": 1.99, "between_those_O_Å": 2.92, "nearest_O's_metals": "Zn at 2.07 Å (4 O), Zn at 2.09 Å (4 O), Zn at 2.20 Å (4 O)", "Bader_charge_e": 0.56}], "trapped_electrons": {"of_the_highest_filled_level": "Zn with 3 O has 15% (and gains 0.46 e), Zn with 3 O has 13% (and gains 0.35 e), Zn with 4 O has 5% (and gains 0.11 e)", "closest_of_those_metals": "Zn–Zn at 2.48 Å, against 2.57 in the perfect film"}, "from_the_chosen_site_Å": 3.34, "film's_change": {"furthest_move": "O by 1.63 Å", "move_over_0.5_Å": "1 O and 1 Zn", "bonds_broken": "3 Zn–O", "bonds_made": "1 Zn–O"}, "atoms_within_3.5_Å_xyz": "H 0.00 0.00 0.00; O -0.13 -0.23 0.94; O 0.67 0.97 -1.60; Zn 0.24 1.60 1.84; O -2.48 0.51 -0.42; Zn 1.17 -1.72 1.60; Zn -2.27 -0.65 1.20; In 2.53 0.85 -0.22; In -1.38 0.66 -2.20; O -0.72 -1.38 -2.19; Zn -0.69 -2.60 -0.67; Zn 1.28 -0.79 -2.62; O 2.75 -0.86 0.95; O 1.91 2.23 1.15; O -1.15 2.90 1.42; O 0.87 -3.30 0.52; O -2.17 -2.62 0.64", "H's_wavenumbers_cm⁻¹": [3523, 880, 829], "trapped_electrons'_Kohn–Sham_level_eV": {"r²SCAN": 0.33, "HSE06": -0.03, "DD-PBE0": -0.64, "HISS": -0.3, "HSE06, relaxed": -0.27}, "formation_energy_eV": {"r²SCAN": 0.91, "HSE06": 0.82, "DD-PBE0": 0.54, "HISS": 0.7, "HSE06, relaxed": 0.75}, "of_which_the_images'_correction_in_r²SCAN_eV": 0.06, "to_add_for_a_free_energy_eV": {"for its H, against 0.05 bar of H₂": {"100 °C": 0.44}}, "relaxed_at_+1,_in_r²SCAN_at_the_lower_cutoff": {"over_the_form_given_at_+1_eV": 0.45, "film's_furthest_atom_from_its_first_place_Å": 1.35}}], "level_(+1/−1)_from_the_conduction_edge_eV": {"r²SCAN": 0.89, "HSE06": 0.77, "DD-PBE0": 0.47, "HISS": 0.55, "HSE06, relaxed": 0.71}, "that_level_with_each_form_at_−1_eV": {"searched as H⁻ on metal": {"r²SCAN": 1.13, "HSE06": 0.97, "DD-PBE0": 0.66, "HISS": 0.62, "HSE06, relaxed": 0.93}, "searched as a hydroxyl beside two trapped electrons": {"r²SCAN": 0.89, "HSE06": 0.77, "DD-PBE0": 0.47, "HISS": 0.55, "HSE06, relaxed": 0.71}}, "that_level_with_the_lower_forms_one_hop_away_eV": {"r²SCAN": 0.89, "HSE06": 0.77, "DD-PBE0": 0.47, "HISS": 0.53, "HSE06, relaxed": 0.71}, "stable_charge_at_the_conduction_edge,_before_any_hop": {"r²SCAN": "+1", "HSE06": "+1", "DD-PBE0": "+1", "HISS": "+1", "HSE06, relaxed": "+1"}, "those_methods_agree_on_it": true, "notes": ["In the second form at −1, in r²SCAN, HSE06, HISS and relaxed HSE06, the highest filled level lies over the conduction edge or within 0.3 eV of it, so in a larger cell the band may take its electrons.", "In the second form at −1, the film doesn't go back once the defect is undone, but in r²SCAN stays 0.43 eV over where it began."], "note_on_the_runs": "A run of rough relaxations has up to four, with the time of all and the steps of the longest.", "run_times": ["rough r²SCAN relaxations of a search, in our DFT code, 26 runs (156 to 157 atoms): 39 to 350 s each on 8 vCPUs (AMD EPYC).", "relaxations with a learned potential, and not DFT, 2 runs (157 atoms): 5 to 6 s each on one shared H100.", "r²SCAN relaxation and single point, in our DFT code, 4 runs (156 to 157 atoms): 134 to 180 s each on 8 vCPUs (AMD EPYC).", "single points in HSE06, DD-PBE0, HISS, with the search for lower states, in our DFT code, 2 runs (157 atoms): 39 s each on one H100.", "HSE06 relaxation and single point, in our DFT code, 2 runs (157 atoms): 21 to 22 s each on one H100.", "r²SCAN force constants by finite differences, in our DFT code, 3 runs (157 atoms): 323 to 858 s each on 8 vCPUs (AMD EPYC, Intel Xeon).", "rough r²SCAN relaxations of a search, in our DFT code, 30 runs (156 to 157 atoms): 70 to 1,483 s each on 4 vCPUs (AMD EPYC, Intel Xeon).", "the molecule H₂ in each method, in our DFT code (2 atoms): 80 s on one H200.", "single points in HSE06, DD-PBE0, HISS, with the search for lower states, in our DFT code (157 atoms): 1,905 s on 16 vCPUs (Intel Xeon).", "HSE06 relaxation and single point, in our DFT code (157 atoms): 1,747 s on 16 vCPUs (Intel Xeon).", "r²SCAN relaxation and single point, in our DFT code (156 atoms): 10 s on one H200.", "single points in HSE06, DD-PBE0, HISS, with the search for lower states, in our DFT code (156 atoms): 33 s on one H200.", "HSE06 relaxation and single point, in our DFT code (156 atoms): 28 s on one H200.", "single points in r²SCAN, HSE06, DD-PBE0, HISS, with the search for lower states, in our DFT code (156 atoms): 98 s on one H200.", "single points in HSE06, with the search for lower states, in our DFT code (156 atoms): 31 s on one H200."]}